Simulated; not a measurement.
{"formula": "Ni8Pt6Zn", "space_group": "P-1", "property": "plasma frequency and Fermi velocity", "method": {"name": "r²SCAN", "program": "The DFT code and BoltzTraP2 26.3.1", "known_error": "In our tests on 28 metals, its plasma frequencies missed the measured ones by 13% in the median and were mostly too high, most of all in the magnets Fe and FeSn, at 1.7 and 2.6 times the measured."}, "notes": ["BoltzTraP2 interpolated the bands from 14945 irreducible k-points. The sums over the Fermi surface are at 300 K, without spin–orbit coupling. The plasma frequency is Drude's, unscreened. All electrons are taken to have one mean free path λ, which isn't calculated. Correlations that make electrons heavier are left out.", "These are the figures of the magnetic order that is given, and can change much with that order.", "The remaining notes are on the crystal's structure and ground state.", "r²SCAN can give a metal moments that are too large, or that the real one lacks, and can choose the wrong order."], "structure": {"cell": {"a": 4.577, "b": 6.915, "c": 6.937, "alpha": 95.32, "beta": 108.52, "gamma": 108.99}, "sites": [["Ni", "2i", 0.0605, 0.4677, 0.3315], ["Ni", "2i", 0.27, 0.8625, 0.3332], ["Ni", "2i", 0.3296, 0.3325, 0.6665], ["Ni", "2i", 0.3952, 0.8002, -0.0008], ["Pt", "2i", 0.1437, 0.9418, 0.6724], ["Pt", "2i", 0.1946, 0.3968, 0.9943], ["Pt", "2i", 0.4782, 0.2779, 0.343], ["Zn", "1a", 0, 0, 0]], "relaxed_in": "r²SCAN", "starting_structure": "a calculated one from the Alexandria database"}, "values": {"plasma_frequency_eV": 4.43, "rms_fermi_velocity_1e5_m_per_s": 3.33, "resistivity_times_mean_free_path_1e-16_ohm_m2": 11.4, "lowest_plasma_frequency_eV": 4.32, "highest_plasma_frequency_eV": 4.6, "resistivity_times_mean_free_path_along_best_axis_1e-16_ohm_m2": 10.5, "resistivity_times_mean_free_path_along_worst_axis_1e-16_ohm_m2": 12.7, "spin_polarisation_of_current_percent": 57}, "ground_state": {"method": "r²SCAN", "program": "dft", "energy_above_hull_meV_per_atom": 43, "magnetic_order": "ferromagnetic"}, "notes_on_the_results": {"notes": ["The plasma frequency is 4.60 eV at 27° from [111], 4.35 at 16° from [1−1−1] and 4.32 at 10° from [01−1], with a root mean square of 4.43.", "The resistivity times λ is 10.5 × 10⁻¹⁶ Ω m² at 10° from the normal to the bc plane, 11.1 at 20° from [011] and 12.7 at 14° from [1−11], with a harmonic mean of 11.4.", "The mean plasma frequency is 3.93 eV for the majority spin and 2.04 eV for the minority spin, which add in squares. In these sums the two spins have 0.18 and 0.69 states per eV and atom, with root-mean-square velocities of 6.49 and 1.72 × 10⁵ m/s. With one relaxation time, the current's spin polarisation is 57%, in favour of the majority spin."]}, "run_times": {"this_property": ["r²SCAN single point with band energies, 85 runs (15 atoms, 528 k-points, spin-polarised): from 92 s (bands at 272 k-points) to 5.4 min (bands at 160 k-points) on 16 vCPUs, summing to 4.5 h.", "BoltzTraP2, band interpolation and Boltzmann transport, 3 runs (15 atoms, 25 bands): from 16 s (218 irreducible k-points) to 46 s (1,634 irreducible k-points) on 4 vCPUs (AMD EPYC), summing to 88 s.", "BoltzTraP2, band interpolation and Boltzmann transport, 2 runs (15 atoms, 25 bands): 83 s (4,969 irreducible k-points) and 11 min (14,945 irreducible k-points) on 32 vCPUs.", "Together these used 79 vCPU-hours."]}}